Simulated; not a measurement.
{"stack_from_the_bottom_up": "Mo(110) | RuAl(110), in a second orientation", "subject": "The electrical resistance and the adhesion of a clean, sharp join of two conductors, as at the floor of a via in a chip's wiring.", "series": ["Sharp joins of Mo and RuAl (what changes is their faces or their orientation, and with those the strains of the match)"], "method": {"structure": "Plane-wave PAW r²SCAN in our DFT code, at 0 K, with a smooth cutoff centred on 450 eV and no spin–orbit coupling. The slab has 115 atoms and 76 Å², with vacuum beyond it and a dipole correction. Its crystals share one plane lattice, at which each bulk was relaxed along the normal. Each lead's outer planes keep that bulk's spacing, and the upper ones move as one block. The rest was relaxed with 10 k-points in the plane and 0.2 eV of Gaussian smearing, without spin.", "search": "The learned potentials PET-MAD-XS and PET-MAD proposed forms, in 360 relaxations and short anneals. Those varied each crystal's translation and twin, and the number of each lead's atoms at its face (by whole formula units), which come from or go to its bulk. 2 of 2 independent searches ended within 0.01 J/m² of PET-MAD's lowest. r²SCAN relaxed 3 forms, and the lowest that kept both leads' crystals whole is given. The faces, their terminations and orientation, and the repeat were chosen, and not searched. The interfaces were kept sharp, so mixing and reaction weren't tried.", "resistance": "Landauer transmission at zero bias between two semi-infinite perfect crystals, from plane-wave PAW DFT in our DFT code, in r²SCAN, PBEsol and LAK (the meta-GGA of Lebeda, Aschebrock and Kümmel), all on one structure. The junction's potential comes from a slab of 230 atoms, with about 15 Å or more of each crystal, k-points that span 38 Å or more, a Gaussian smearing of 0.1 eV and no search for lower electronic states. Each crystal's potential comes from a bulk run of its own. The plane waves fade out smoothly around 450 eV in r²SCAN, 360 eV in PBEsol and 570 eV in LAK. The conductance per area, G, is averaged over the electrons' energies at 300 K, with the atoms at rest, and is summed over 74 inequivalent k-points in r²SCAN, on a fixed mesh of 18×8. With G₁ and G₂ the perfect crystals' ballistic conductances, the specific resistance is 1/G − (1/G₁ + 1/G₂)/2, a formula that takes the arriving electrons' directions to be randomised. 1 fΩ m² is 10⁻¹⁵ Ω m².", "adhesion": "The work of adhesion parts two materials. A bare lead is left with a perfect, pure face, for which any atoms come from or go to its bulk. Each half keeps the stack's plane lattice, and was shaken and relaxed by r²SCAN, with no search for reconstructions. The energies are single points with 22 k-points and 0.15 eV of smearing, extrapolated to none, each with a search for lower electronic states, which tries other magnetic orders in r²SCAN only. PBEsol and RPBE use r²SCAN's structures, scaled evenly to their own mean volume of the two leads."}, "checks_and_errors": {"resistance": "This method missed its lab check. On sharp joins of 27 pairs of elemental metals, the main method differed from the resistances measured in cold, mostly sputtered multilayers by a factor of 1.8 on average, with 16 too high, and several off by over threefold. A magnet counted by a quarter of the sum of its two spins' resistances. Without the 4 pairs that mix most in those samples the mean factor was 1.6. Where two pairs' measurements differ by over 75%, it ordered them rightly 83% of the time. Through a layer of h-BN it was many orders of magnitude under the one measurement, whose transferred sheet may not have been in clean contact. We found no usable measurement for a conducting liner, a residue or a compound's join. As a second code, SIESTA with TBtrans repeated 88 of our smaller junctions in PBEsol, on the same structures and by the same formula. Of those, 53 had a liner or residue, and 81 were drawn at random. It gave no result on 2 more. It hadn't finished 2 more. Our DFT code's whole resistance differed from SIESTA's by a median 1.9%, and by at most 17%.", "adhesion": "Works of adhesion missed our lab check, on 12 similar pairs, nearly all with Cu. Clean cells at 0 K differed from the measurements, most of which were made hot, by 99% of their size on average (10 too high).", "our_tests_of_these_stacks": "In 12 stacks, longer leads with refined k-points moved the resistance by under 4%, but by 9% through graphene. In eight, denser k-points moved the work by under 1%. Relaxing 4 Å more of each lead moved the work by up to 3%, and the resistance by up to 4% in six joins and by 5, 9 and 21% through three crystalline films. In 12 joins drawn at random, a search of twice the effort from another seed found a form over 0.01 J/m² lower once, by 0.02 J/m². Another orientation can change both values far more. ", "limits": "A real join is often rough, mixed or contaminated. A small repeat has no widely spaced misfit dislocations, and fixes the crystals' orientation and strain."}, "layers_in_r²SCAN": {"lower Mo": {"crystal": "bcc", "surface_cells": 11, "principal_strains_in_the_plane_percent": [-0.6, -0.6], "strain_along_the_normal_percent": 0.5}, "upper RuAl": {"crystal": "CsCl type", "surface_cells": 6, "principal_strains_in_the_plane_percent": [0.6, 0.6], "strain_along_the_normal_percent": -0.4, "least_angle_between_its_closest_rows_and_those_of_the_crystal_below_deg": 9}, "atoms_added_to_the_lower_and_the_upper_lead's_perfect_face": [0, 0]}, "resistance": {"by_method": {"r²SCAN": {"specific_resistance_fOhm_m2": 1.18, "conductance_per_fOhm_m2": 0.5047, "perfect_crystal's_ballistic_conductance_per_fOhm_m2": {"lower Mo": 1.16, "upper RuAl": 1.36}, "percent_of_channels_reflected": {"lower Mo": 56.5, "upper RuAl": 62.8}, "percent_that_must_reflect_for_want_of_a_channel_at_the_same_wavevector_of_this_cell": {"lower Mo": 2.0, "upper RuAl": 16.0}, "change_in_the_resistance_on_every_other_k_point_percent": -0.9}, "PBEsol": {"specific_resistance_fOhm_m2": 1.15, "conductance_per_fOhm_m2": 0.5175, "perfect_crystal's_ballistic_conductance_per_fOhm_m2": {"lower Mo": 1.2, "upper RuAl": 1.36}, "percent_of_channels_reflected": {"lower Mo": 56.9, "upper RuAl": 61.9}, "percent_that_must_reflect_for_want_of_a_channel_at_the_same_wavevector_of_this_cell": {"lower Mo": 3.0, "upper RuAl": 14.0}, "change_in_the_resistance_on_every_other_k_point_percent": -1.9}, "LAK": {"specific_resistance_fOhm_m2": 1.23, "conductance_per_fOhm_m2": 0.4882, "perfect_crystal's_ballistic_conductance_per_fOhm_m2": {"lower Mo": 1.12, "upper RuAl": 1.36}, "percent_of_channels_reflected": {"lower Mo": 56.5, "upper RuAl": 64.0}, "percent_that_must_reflect_for_want_of_a_channel_at_the_same_wavevector_of_this_cell": {"lower Mo": 2.0, "upper RuAl": 19.0}, "change_in_the_resistance_on_every_other_k_point_percent": 0.3}}, "range_across_methods_as_percent_of_their_mean": 7.4, "what_it_adds_to_a_via_of_10_by_10_nm_in_r²SCAN_ohm": 11.8, "specific_resistance_if_the_join_scattered_every_electron_at_random_from_r²SCAN's_leads_fOhm_m2": 0.8}, "adhesion": {"lower Mo | upper RuAl": {"work_of_adhesion_J_m2": {"r²SCAN": 4.57, "PBEsol": 4.78, "RPBE": 3.9}, "work_functions_of_the_parted_faces_in_r²SCAN_eV": {"lower half": 4.57, "upper half": 4.77}}}, "other_low_forms": [{"r²SCAN_energy_over_the_given_form_J_m2": 0.026, "r²SCAN_specific_resistance_fOhm_m2": 1.29}], "with_copper_for_comparison": {"Cu(111) | Mo(110)": {"specific_resistance_fOhm_m2": {"r²SCAN": 1.46, "PBEsol": 1.39, "LAK": 1.53}, "work_of_adhesion_J_m2": {"r²SCAN": 3.58, "PBEsol": 3.82, "RPBE": 2.85}}, "Cu(111) | RuAl(110)": {"specific_resistance_fOhm_m2": {"r²SCAN": 1.05, "PBEsol": 1.0, "LDA": 0.997}, "work_of_adhesion_J_m2": {"r²SCAN": 3.15, "PBEsol": 3.33, "RPBE": 2.43}, "notes": ["r²SCAN's resistance is with spin, and with moments of up to 0.3 μB at or near the join. Without spin the same structure has 1.02 fΩ m² (4% less). PBEsol and LDA lost those moments, which may be an artefact of r²SCAN, so the value without spin is the one to compare across methods."]}}, "bonds_and_charges_in_r²SCAN": {"lower Mo | upper RuAl": {"spacing_of_the_two_first_layers_A": 2.31, "their_ranges_of_heights_A": [0.16, 0.27], "pairs_of_the_two_materials": {"Mo-Al": {"shortest_A": 2.64, "within_3.19_A": {"per_nm2": 21.0, "mean_A": 2.91}}, "Mo-Ru": {"shortest_A": 2.44, "within_3.48_A": {"per_nm2": 26.2, "mean_A": 2.85}}}, "atoms_at_the_interface": {"lower Mo": {"Mo": {"atoms": 11, "mean_bader_charge_e": 0.04, "mean_hirshfeld_moment_muB": 0.0}}, "upper RuAl": {"Ru": {"atoms": 6, "mean_bader_charge_e": -1.74, "mean_hirshfeld_moment_muB": 0.0}, "Al": {"atoms": 6, "mean_bader_charge_e": 1.91, "mean_hirshfeld_moment_muB": 0.0}}}}, "the leads' deeper relaxed planes": {"lower Mo": {"Mo": {"atoms": 22, "mean_bader_charge_e": 0.02, "mean_hirshfeld_moment_muB": 0.0}}, "upper RuAl": {"Ru": {"atoms": 12, "mean_bader_charge_e": -2.23, "mean_hirshfeld_moment_muB": 0.0}, "Al": {"atoms": 12, "mean_bader_charge_e": 2.09, "mean_hirshfeld_moment_muB": 0.0}}}, "net_bader_charge_e_per_nm2": {"lower Mo": 0.8, "upper RuAl": -0.8}}, "notes": ["r²SCAN found moments of up to 0.4 μB in the stack and 0.4 μB in the upper half, counting the slab's far faces. The other methods' single points lost them, so those moments may be an artefact of r²SCAN."], "structure": {"about": "The relaxed slab. Its first 22 atoms and its next 24 are perfect crystal, which the lower and the upper lead continue.", "cell_A": [[5.1959, 0.0, 0.0], [0.0, 14.6961, 0.0], [0.0, 0.0, 33.0]], "atoms_A": [["Mo", 0.472, 2.672, 8.739], ["Mo", 0.945, 5.344, 8.739], ["Mo", 1.417, 8.016, 8.739], ["Mo", 1.889, 10.688, 8.739], ["Mo", 2.362, 13.36, 8.739], ["Mo", 2.834, 1.336, 8.739], ["Mo", 3.306, 4.008, 8.739], ["Mo", 3.779, 6.68, 8.739], ["Mo", 4.251, 9.352, 8.739], ["Mo", 4.724, 12.024, 8.739], ["Mo", 0.0, 0.0, 8.739], ["Mo", 1.889, 3.34, 6.5], ["Mo", 2.362, 6.012, 6.5], ["Mo", 2.834, 8.684, 6.5], ["Mo", 3.306, 11.356, 6.5], ["Mo", 3.779, 14.028, 6.5], ["Mo", 4.251, 2.004, 6.5], ["Mo", 4.724, 4.676, 6.5], ["Mo", 0.0, 7.348, 6.5], ["Mo", 0.472, 10.02, 6.5], ["Mo", 0.945, 12.692, 6.5], ["Mo", 1.417, 0.668, 6.5], ["Ru", 4.023, 8.016, 24.075], ["Ru", 0.559, 5.567, 24.075], ["Ru", 2.291, 3.117, 24.075], ["Ru", 4.023, 0.668, 24.075], ["Ru", 0.559, 12.915, 24.075], ["Ru", 2.291, 10.465, 24.075], ["Al", 1.425, 8.016, 24.075], ["Al", 3.157, 5.567, 24.075], ["Al", 4.889, 3.117, 24.075], ["Al", 1.425, 0.668, 24.075], ["Al", 3.157, 12.915, 24.075], ["Al", 4.889, 10.465, 24.075], ["Ru", 2.291, 6.791, 26.176], ["Ru", 4.023, 4.342, 26.176], ["Ru", 0.559, 1.893, 26.176], ["Ru", 2.291, 14.139, 26.176], ["Ru", 4.023, 11.69, 26.176], ["Ru", 0.559, 9.241, 26.176], ["Al", 4.889, 6.791, 26.176], ["Al", 1.425, 4.342, 26.176], ["Al", 3.157, 1.893, 26.176], ["Al", 4.889, 14.139, 26.176], ["Al", 1.425, 11.69, 26.176], ["Al", 3.157, 9.241, 26.176], ["Mo", 1.42, 0.667, 15.505], ["Mo", 2.013, 3.305, 15.452], ["Mo", 2.472, 5.941, 15.522], ["Mo", 2.741, 8.651, 15.367], ["Mo", 3.13, 11.306, 15.443], ["Mo", 3.713, 14.029, 15.412], ["Mo", 4.322, 2.003, 15.412], ["Mo", 4.903, 4.726, 15.442], ["Mo", 0.09, 7.383, 15.372], ["Mo", 0.361, 10.088, 15.526], ["Mo", 0.826, 12.726, 15.452], ["Mo", 2.845, 1.342, 13.201], ["Mo", 3.354, 4.011, 13.214], ["Mo", 3.807, 6.67, 13.204], ["Mo", 4.222, 9.361, 13.204], ["Mo", 4.678, 12.02, 13.215], ["Mo", 5.187, -0.007, 13.201], ["Mo", 0.499, 2.664, 13.22], ["Mo", 1.001, 5.331, 13.197], ["Mo", 1.416, 8.016, 13.228], ["Mo", 1.834, 10.702, 13.196], ["Mo", 2.338, 13.367, 13.22], ["Mo", 4.26, 2.004, 10.974], ["Mo", 4.737, 4.673, 10.978], ["Mo", 0.002, 7.347, 10.97], ["Mo", 0.466, 10.016, 10.989], ["Mo", 0.931, 12.694, 10.966], ["Mo", 1.418, 0.668, 10.986], ["Mo", 1.904, 3.338, 10.966], ["Mo", 2.369, 6.016, 10.989], ["Mo", 2.832, 8.685, 10.97], ["Mo", 3.293, 11.359, 10.977], ["Mo", 3.771, 14.027, 10.975], ["Ru", 4.213, 11.759, 17.597], ["Ru", 0.706, 9.133, 17.742], ["Ru", 2.153, 6.901, 17.74], ["Ru", 3.83, 4.273, 17.597], ["Ru", 0.524, 1.945, 17.66], ["Ru", 2.322, 14.088, 17.659], ["Al", 1.558, 11.623, 17.863], ["Al", 3.337, 9.327, 17.852], ["Al", 4.719, 6.703, 17.859], ["Al", 1.29, 4.41, 17.863], ["Al", 3.074, 1.829, 17.829], ["Al", 4.968, 14.203, 17.828], ["Ru", 2.36, 10.468, 19.881], ["Ru", 4.024, 8.017, 19.876], ["Ru", 0.493, 5.563, 19.883], ["Ru", 2.244, 3.116, 19.874], ["Ru", 4.022, 0.668, 19.853], ["Ru", 0.605, 12.916, 19.873], ["Al", 4.956, 10.464, 19.871], ["Al", 1.426, 8.015, 19.995], ["Al", 3.092, 5.569, 19.871], ["Al", 4.837, 3.12, 19.872], ["Al", 1.424, 0.668, 19.862], ["Al", 3.208, 12.911, 19.872], ["Ru", 0.565, 9.258, 21.999], ["Ru", 2.286, 6.774, 22.0], ["Ru", 3.998, 4.338, 21.977], ["Ru", 0.549, 1.888, 21.977], ["Ru", 2.3, 14.144, 21.977], ["Ru", 4.049, 11.694, 21.977], ["Al", 3.169, 9.234, 21.995], ["Al", 4.877, 6.798, 21.995], ["Al", 1.399, 4.335, 21.987], ["Al", 3.15, 1.891, 21.978], ["Al", 4.896, 14.141, 21.978], ["Al", 1.452, 11.696, 21.985]]}, "run_times": ["r²SCAN relaxation of a bulk crystal, in our DFT code (1 atoms): 4 s on 8 vCPUs (AMD EPYC).", "r²SCAN relaxation of a bulk crystal, in our DFT code (2 atoms): 8 s on 16 vCPUs (AMD EPYC).", "r²SCAN relaxation of the bulk crystals on their common plane lattice, in our DFT code (2 atoms): 21 s on 16 vCPUs (AMD EPYC).", "search for the stack's forms with the learned potentials PET-MAD-XS and PET-MAD, 2 runs (115 atoms): 403 to 477 s each on 16 vCPUs (AMD EPYC, Intel Xeon).", "r²SCAN relaxation of the stack, in our DFT code, 3 runs (115 to 116 atoms): 272 to 393 s each on 16 vCPUs (AMD EPYC).", "r²SCAN single point of a strained bulk crystal, in our DFT code (1 atoms): 20 s on 16 vCPUs (AMD EPYC).", "r²SCAN single point, in our DFT code, 2 runs (115 atoms): 1,820 to 2,656 s each on 32 vCPUs (Intel Xeon).", "r²SCAN relaxation of one of the parted halves, in our DFT code, 3 runs (55 to 60 atoms): 105 to 225 s each on 16 vCPUs (AMD EPYC, Intel Xeon).", "r²SCAN single point, in our DFT code, 3 runs (55 to 60 atoms): 538 to 702 s each on 16 vCPUs (AMD EPYC, AMD EPYC 9R45, Intel Xeon).", "PBEsol relaxation of a bulk crystal, in our DFT code (1 atoms): 6 s on 8 vCPUs (AMD EPYC).", "PBEsol relaxation of a bulk crystal, in our DFT code (2 atoms): 9 s on 16 vCPUs (AMD EPYC).", "PBEsol single point, in our DFT code, 2 runs (55 to 60 atoms): 304 to 831 s each on 16 vCPUs (Intel Xeon).", "RPBE relaxation of a bulk crystal, in our DFT code (1 atoms): 6 s on 8 vCPUs (AMD EPYC).", "RPBE relaxation of a bulk crystal, in our DFT code (2 atoms): 11 s on 16 vCPUs (AMD EPYC).", "RPBE single point, in our DFT code, 2 runs (55 to 60 atoms): 313 to 614 s each on 16 vCPUs (AMD EPYC 9755, Intel Xeon 6975P-C).", "PBEsol single point, in our DFT code (115 atoms): 458 s on 32 vCPUs (Intel Xeon).", "RPBE single point, in our DFT code (115 atoms): 306 s on 32 vCPUs (AMD EPYC).", "r²SCAN transmission in our DFT code, 2 runs (230 atoms): 2,051 to 2,806 s each on 32 vCPUs (AMD EPYC 9755, Intel Xeon).", "PBEsol transmission in our DFT code (230 atoms): 3,845 s on 32 vCPUs (Intel Xeon).", "LAK transmission in our DFT code (230 atoms): 8,629 s on 32 vCPUs (Intel Xeon)."]}